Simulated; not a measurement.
{"formula": "S4I2O15", "space_group": "P1", "property": "refractive index and optical absorption", "method": {"name": "r²SCAN+rVV10 by independent particles, moved to HSE06's gap, without excitons, local fields, phonons or spin–orbit coupling", "program": "dft", "known_error": "In our tests on 54 crystals with direct gaps over 1.2 eV, it missed the refractive index measured below the gap by 3% on average, while Abbe numbers were about a quarter too high, and absorption near the edge was often only half the measured."}, "notes": ["Local fields would lower the index and the absorption most for light polarised perpendicular to its chains. If p, d or f levels of I form a band edge, spin–orbit coupling mixes them, which can brighten a weak or forbidden transition, though not one that parity forbids, and can shrink the spread between polarisations.", "The onsets share the error of HSE06's gap. In our tests on 150 semiconductors to which it gave 1 to 4 eV, HSE06 missed the measured gap by 0.3 eV on average, and was up to about 1 eV too narrow in ionic ones.", "Coordinates of k are in the reciprocal axes of the conventional cell.", "The remaining notes are on the crystal's structure and ground state.", "The gap in r²SCAN+rVV10 is typically 20 to 30% too narrow, by our tests."], "values": {"refractive_index_at_long_wavelengths": 1.84, "electronic_permittivity": 3.38, "refractive_index_at_589_nm": 1.88, "refractive_index_at_589_nm_by_polarisation": {"at 47° from a": 1.69, "at 15° from b": 1.95, "at 37° from c": 1.99}, "birefringence_at_long_wavelengths": 0.263, "birefringence_at_589_nm": 0.296, "abbe_number": 27, "onset_of_direct_absorption_at_1_per_μm_eV": 4.25, "onset_above_band_gap_eV": 0.51, "onset_of_direct_absorption_at_10_per_μm_eV": 4.89, "direct_absorption_at_589_nm_per_μm": 0, "efficiency_of_an_ideal_solar_cell_0.5_μm_thick_by_direct_absorption_percent": 0.0}, "structure": {"cell": {"a": 5.309, "b": 6.693, "c": 8.983, "alpha": 96.04, "beta": 94.38, "gamma": 109.51}, "sites": [["S", "1a", 0, 0, 0], ["S", "1a", 0.162, 0.5359, 0.6264], ["S", "1a", 0.5729, 0.0429, 0.402], ["S", "1a", 0.815, 0.558, 0.046], ["I", "1a", 0.2999, 0.0287, 0.7165], ["I", "1a", 0.4944, 0.5532, 0.3293], ["O", "1a", 0.0551, 0.0684, 0.1579], ["O", "1a", 0.0734, 0.5507, 0.0235], ["O", "1a", 0.1487, 0.5391, 0.4578], ["O", "1a", 0.2467, 0.9646, 0.9402], ["O", "1a", 0.2985, 0.3954, 0.6731], ["O", "1a", 0.3236, 0.0275, 0.4791], ["O", "1a", 0.3864, 0.7648, 0.696], ["O", "1a", 0.4686, 0.8293, 0.2814], ["O", "1a", 0.5711, 0.3879, -0.0082], ["O", "1a", 0.6168, 0.2099, 0.3071], ["O", "1a", 0.7731, 0.7573, 0.9732], ["O", "1a", 0.7922, 0.0402, 0.5029], ["O", "1a", 0.8282, 0.6293, 0.2189], ["O", "1a", 0.8826, 0.1057, 0.9005], ["O", "1a", 0.9072, 0.5212, 0.674]], "relaxed_in": "r²SCAN+rVV10", "starting_structure": "a calculated one from the Materials Project"}, "ground_state": {"method": "r²SCAN+rVV10", "program": "dft", "energy_above_hull_meV_per_atom": 0, "magnetic_order": "none"}, "notes_on_the_results": {"notes": ["Every transition is moved up by 1.04 eV, which makes the least direct gap 3.87 eV, as in HSE06. The band gap in HSE06 is 3.74 eV, and without phonons nothing is absorbed between the two.", "The transition across r²SCAN+rVV10's least direct gap, at the zone-boundary point k = (0.5, −0.5, 0), is weak: its Kane energy 2|p|²/m is 0.03 eV, as a mean over polarisations. The first transition at that point whose mean Kane energy is 1 eV or more lies 1.44 eV higher.", "Direct absorption that is under 1 per μm, but can still matter in a thick piece, begins at the least direct gap of 3.87 eV.", "Some polarisation reaches 1 per μm at 4.23 eV, and at 4.63 eV all of them do, a spread of 0.39 eV. The first polarisation lies at 10° from b and the last at 41° from a, 83° apart.", "Up to 11 eV, the mean ε₂, smoothed, has peaks of 4.2 at 5.5 eV and 2.9 at 7.3 eV."]}, "run_times": {"this_property": ["HSE06 single point with band energies (21 atoms, 40 k-points, bands at 4 k-points): 53 s on 16 vCPUs (AMD EPYC).", "r²SCAN+rVV10 single point with independent-particle optics, 2 runs (21 atoms, 72 k-points): 34 s (1 k-point for the optics, 34 empty bands) and 4.3 min (64 empty bands) on 16 vCPUs (AMD EPYC).", "Together these used 92 vCPU-minutes."]}}